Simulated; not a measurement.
{"material": "amorphous Mg₀.₈Ta₀.₂O₁.₃ on Si", "family": "amorphous insulators on silicon, germanium and other cubic channels", "design": {"channel": "Si", "host": "Mg", "guest": "Ta", "share": 0.2, "nitrogen": 0}, "what": "one cell of amorphous Mg₀.₈Ta₀.₂O₁.₃", "formula": "Mg40Ta10O65", "method": "Quenched from the melt with the learned potential PET-MAD, which also gave the vibrations, and relaxed with its cell in r²SCAN (our DFT code). The gap with vibrations is from one snapshot, so its difference from the gap at rest is noisy. A gap is at Γ. It passes over one filled level for every 20 anions, and up to as many empty ones that are spread over fewer than ten atoms. The optical permittivity is from r²SCAN in VASP.", "check_against_measurements": {"summary": "This method failed its check, against internal photoemission from one group on 12 channels and photoemission from seven groups on silicon. Between channels, a change in the insulator's conduction edge over the channel's valence edge was 0.68 eV off (root mean square), where 0.5 was allowed and predicting no change gives 0.70. A change of insulator was 0.69 eV off for electrons, against 0.64, and 0.87 for holes, against 0.92. Without silica, both were about twice as far off as predicting no change. Against internal photoemission, the conduction edges of insulators other than silica lay 0.5 eV too low on silicon, on average, and 0.5 eV too high on germanium. Barriers for holes were 0.7 eV too high on average, and Al₂O₃'s and HfO₂'s on silicon 0.9 to 2.3 eV too high. Nine of the alloy channels weren't compared, SiGe among them. The channel's gap, which the barrier for electrons subtracts, is unchecked, as are the density, the permittivity and the bonds.", "properties": {}}, "caveats": ["By our own rule, a cell is partly crystallised if its cations' strongest Bragg peak is over half a perfect crystal's. Glassy ones have 0.15 to 0.4 of it, and some lie between.", "The hybrid's gaps of these glasses can miss those of real films by about 2 eV either way. Silica's is 9.9 eV against a measured 8.9 (Afanas'ev and Stesmans, 2000)."], "quench_ps": 13.8, "partly_crystallised": false, "density_g_cm3": 4.482, "optical_permittivity_zz": 3.118, "gap_ev": {"r2scan": 4.001, "hse06": 5.022, "dielectric_dependent_pbe0": 6.435, "dielectric_dependent_pbe0_with_vibrations": 6.058}, "cations": {"Mg": {"anions_around": 4.725, "median_bond_angstrom": 2.046}, "Ta": {"anions_around": 5.3, "median_bond_angstrom": 1.941}}, "largest_force_left_ev_angstrom": 0.033, "structure_from_learned_potential": {"lattice_angstrom": [[11.198, 0.0, 0.0], [0.0, 11.198, 0.0], [0.0, 0.0, 11.198]], "sites_fractional": [["Mg", 0.8508, 0.0281, 0.1836], ["O", 0.5054, 0.8393, 0.9714], ["O", 0.0049, 0.7942, 0.9433], ["O", 0.1201, 0.7073, 0.7507], ["O", 0.4062, 0.4918, 0.3489], ["O", 0.5765, 0.052, 0.3238], ["Mg", 0.0133, 0.7355, 0.6031], ["Mg", 0.6866, 0.9072, 0.3749], ["O", 0.0311, 0.3749, 0.0743], ["Mg", 0.4818, 0.2616, 0.0737], ["O", 0.6383, 0.9309, 0.5428], ["O", 0.0652, 0.4331, 0.6666], ["Mg", 0.9217, 0.5065, 0.0772], ["Mg", 0.2635, 0.7764, 0.4605], ["Ta", 0.5464, 0.2091, 0.3545], ["O", 0.7733, 0.4219, 0.0335], ["O", 0.1923, 0.2509, 0.8632], ["Mg", 0.0681, 0.3691, 0.8917], ["Ta", 0.8167, 0.9957, 0.9184], ["O", 0.374, 0.7922, 0.6969], ["Mg", 0.9756, 0.2108, 0.0693], ["Mg", 0.8418, 0.4539, 0.8386], ["O", 0.0187, 0.9547, 0.1864], ["O", 0.7677, 0.1817, 0.5618], ["Mg", 0.2646, 0.1604, 0.9946], ["Mg", 0.4089, 0.4735, 0.1631], ["O", 0.9362, 0.1934, 0.2514], ["O", 0.9245, 0.9025, 0.6239], ["O", 0.1481, 0.1688, 0.1225], ["O", 0.6896, 0.5302, 0.8252], ["O", 0.1783, 0.5085, 0.8817], ["O", 0.5633, 0.4112, 0.1303], ["Ta", 0.8072, 0.6294, 0.363], ["O", 0.6669, 0.5906, 0.2857], ["Mg", 0.6975, 0.3464, 0.5288], ["Mg", 0.2373, 0.8476, 0.7987], ["O", 0.2553, 0.6058, 0.5483], ["O", 0.4037, 0.6447, 0.1628], ["O", 0.771, 0.5091, 0.4889], ["Mg", 0.6556, 0.0744, 0.6402], ["Mg", 0.8749, 0.716, 0.8448], ["O", 0.5551, 0.4543, 0.597], ["Mg", 0.5805, 0.8385, 0.8176], ["O", 0.1051, 0.628, 0.1088], ["O", 0.4239, 0.2494, 0.7444], ["O", 0.8869, 0.4933, 0.2535], ["Mg", 0.7611, 0.8165, 0.6239], ["Mg", 0.87, 0.1519, 0.4152], ["O", 0.6847, 0.3045, 0.3425], ["O", 0.3552, 0.4812, 0.7149], ["Mg", 0.2562, 0.7329, 0.1689], ["Mg", 0.7129, 0.4304, 0.213], ["Mg", 0.9685, 0.8699, 0.3314], ["Mg", 0.4308, 0.6831, 0.9958], ["O", 0.587, 0.2973, 0.9267], ["Mg", 0.5174, 0.142, 0.8506], ["O", 0.636, 0.6408, 0.0351], ["O", 0.1452, 0.4267, 0.3027], ["Mg", 0.323, 0.4014, 0.8863], ["Mg", 0.4396, 0.9346, 0.2922], ["Mg", 0.0825, 0.935, 0.0248], ["O", 0.2698, 0.3538, 0.52], ["Mg", 0.979, 0.3542, 0.2935], ["O", 0.5767, 0.8268, 0.2617], ["O", 0.222, 0.9884, 0.9257], ["O", 0.8141, 0.3941, 0.6711], ["O", 0.3271, 0.3528, 0.0589], ["O", 0.9483, 0.5688, 0.9142], ["O", 0.7638, 0.8585, 0.8168], ["O", 0.9172, 0.7201, 0.2677], ["O", 0.7712, 0.7609, 0.456], ["O", 0.5976, 0.7289, 0.6712], ["O", 0.0239, 0.1492, 0.664], ["O", 0.4282, 0.2424, 0.2502], ["O", 0.8157, 0.1299, 0.0435], ["Ta", 0.1107, 0.6586, 0.9407], ["Mg", 0.4368, 0.6268, 0.6322], ["O", 0.2601, 0.7444, 0.961], ["Ta", 0.4792, 0.8695, 0.5838], ["Mg", 0.509, 0.6689, 0.3081], ["Mg", 0.7531, 0.2596, 0.9522], ["O", 0.3771, 0.9352, 0.4681], ["O", 0.9896, 0.6022, 0.4662], ["Ta", 0.9308, 0.4783, 0.5733], ["Ta", 0.6107, 0.489, 0.9712], ["O", 0.3109, 0.8992, 0.1828], ["O", 0.9618, 0.3424, 0.4712], ["O", 0.7295, 0.1079, 0.8146], ["O", 0.7699, 0.911, 0.0576], ["O", 0.4328, 0.1096, 0.0005], ["O", 0.1765, 0.9714, 0.6836], ["O", 0.0964, 0.8518, 0.4728], ["O", 0.8685, 0.6434, 0.6735], ["Mg", 0.3714, 0.9438, 0.0216], ["Mg", 0.1922, 0.551, 0.7079], ["O", 0.9083, 0.294, 0.8674], ["O", 0.978, 0.0308, 0.904], ["Ta", 0.0564, 0.9939, 0.575], ["O", 0.5202, 0.9882, 0.7259], ["Mg", 0.1825, 0.3389, 0.1449], ["O", 0.5105, 0.232, 0.5176], ["Mg", 0.0913, 0.0918, 0.2631], ["Mg", 0.1047, 0.2722, 0.5591], ["Mg", 0.1243, 0.0974, 0.8103], ["Mg", 0.8656, 0.2196, 0.7111], ["O", 0.0736, 0.1067, 0.4426], ["O", 0.4492, 0.5223, 0.9319], ["O", 0.4548, 0.7243, 0.4778], ["O", 0.8371, 0.9883, 0.3528], ["Mg", 0.6894, 0.5696, 0.6565], ["Ta", 0.2576, 0.5061, 0.4094], ["O", 0.2125, 0.6589, 0.331], ["Mg", 0.6314, 0.8058, 0.0969], ["Mg", 0.05, 0.6057, 0.2761], ["Ta", 0.4181, 0.3532, 0.6215]]}, "structure_after_r2scan": {"lattice_angstrom": [[11.285, -0.213, -0.117], [-0.213, 11.224, -0.15], [-0.117, -0.15, 11.185]], "sites_fractional": [["Mg", 0.8529, 0.0274, 0.1868], ["O", 0.5059, 0.8408, 0.9765], ["O", 0.0089, 0.8001, 0.941], ["O", 0.1176, 0.7043, 0.7498], ["O", 0.4052, 0.4951, 0.3388], ["O", 0.573, 0.0439, 0.347], ["Mg", 0.9973, 0.7364, 0.6152], ["Mg", 0.6882, 0.9046, 0.3842], ["O", 0.0284, 0.3686, 0.0802], ["Mg", 0.487, 0.2628, 0.0667], ["O", 0.6415, 0.9239, 0.5521], ["O", 0.0688, 0.4293, 0.6466], ["Mg", 0.9241, 0.5041, 0.0762], ["Mg", 0.2509, 0.7765, 0.473], ["Ta", 0.5561, 0.2044, 0.3492], ["O", 0.7715, 0.4231, 0.0327], ["O", 0.1911, 0.2513, 0.8707], ["Mg", 0.0673, 0.3636, 0.8982], ["Ta", 0.8219, 0.0035, 0.9241], ["O", 0.3667, 0.792, 0.6926], ["Mg", 0.9807, 0.1977, 0.0647], ["Mg", 0.8453, 0.4573, 0.8288], ["O", 0.018, 0.9548, 0.1901], ["O", 0.7544, 0.1852, 0.5603], ["Mg", 0.2666, 0.1616, 0.0004], ["Mg", 0.4151, 0.479, 0.1532], ["O", 0.939, 0.1849, 0.2466], ["O", 0.9228, 0.9095, 0.6256], ["O", 0.1513, 0.1679, 0.1268], ["O", 0.6882, 0.5147, 0.8188], ["O", 0.1694, 0.5085, 0.8802], ["O", 0.5658, 0.4157, 0.1251], ["Ta", 0.8075, 0.628, 0.3679], ["O", 0.6688, 0.5863, 0.2846], ["Mg", 0.6824, 0.3491, 0.546], ["Mg", 0.235, 0.8488, 0.7971], ["O", 0.2623, 0.6037, 0.5488], ["O", 0.4057, 0.6485, 0.1598], ["O", 0.7697, 0.5012, 0.4871], ["Mg", 0.6639, 0.0676, 0.6494], ["Mg", 0.8611, 0.7223, 0.8613], ["O", 0.5485, 0.4678, 0.606], ["Mg", 0.5809, 0.8479, 0.8251], ["O", 0.102, 0.6312, 0.1076], ["O", 0.4132, 0.2404, 0.7244], ["O", 0.8895, 0.4922, 0.2544], ["Mg", 0.7624, 0.818, 0.6346], ["Mg", 0.8432, 0.1671, 0.4028], ["O", 0.7037, 0.2831, 0.3234], ["O", 0.3483, 0.4776, 0.719], ["Mg", 0.259, 0.7316, 0.1702], ["Mg", 0.7162, 0.4258, 0.2099], ["Mg", 0.9665, 0.8737, 0.3329], ["Mg", 0.4257, 0.6853, 0.9921], ["O", 0.5854, 0.2936, 0.9181], ["Mg", 0.499, 0.1429, 0.8401], ["O", 0.6517, 0.647, 0.0249], ["O", 0.1426, 0.4283, 0.3021], ["Mg", 0.3152, 0.4054, 0.8886], ["Mg", 0.4405, 0.926, 0.2964], ["Mg", 0.0889, 0.939, 0.0329], ["O", 0.2708, 0.3559, 0.51], ["Mg", 0.9785, 0.3504, 0.2734], ["O", 0.58, 0.8246, 0.2636], ["O", 0.2215, 0.9882, 0.9269], ["O", 0.8246, 0.391, 0.6645], ["O", 0.328, 0.3511, 0.0598], ["O", 0.9427, 0.5749, 0.9174], ["O", 0.7616, 0.8661, 0.8235], ["O", 0.9173, 0.7187, 0.2752], ["O", 0.7685, 0.7571, 0.4619], ["O", 0.5907, 0.7313, 0.6857], ["O", 0.0242, 0.1509, 0.6626], ["O", 0.4452, 0.2272, 0.2365], ["O", 0.8071, 0.1347, 0.0446], ["Ta", 0.1059, 0.6622, 0.9378], ["Mg", 0.4386, 0.6241, 0.6381], ["O", 0.2598, 0.7443, 0.9588], ["Ta", 0.4804, 0.8618, 0.5853], ["Mg", 0.5142, 0.6665, 0.3099], ["Mg", 0.7521, 0.2613, 0.9455], ["O", 0.375, 0.9198, 0.469], ["O", 0.9831, 0.6019, 0.4749], ["Ta", 0.933, 0.4574, 0.5526], ["Ta", 0.6153, 0.492, 0.9682], ["O", 0.3133, 0.899, 0.18], ["O", 0.9587, 0.3242, 0.4534], ["O", 0.7491, 0.109, 0.8092], ["O", 0.774, 0.9133, 0.0592], ["O", 0.43, 0.1106, 0.9938], ["O", 0.1742, 0.9725, 0.6867], ["O", 0.0888, 0.8494, 0.4756], ["O", 0.8497, 0.6667, 0.6882], ["Mg", 0.3724, 0.9447, 0.0219], ["Mg", 0.1897, 0.5508, 0.7048], ["O", 0.907, 0.3008, 0.8643], ["O", 0.9848, 0.0461, 0.9254], ["Ta", 0.0577, 0.9957, 0.5741], ["O", 0.5233, 0.991, 0.7315], ["Mg", 0.1846, 0.3394, 0.146], ["O", 0.5153, 0.2633, 0.5019], ["Mg", 0.0932, 0.095, 0.2685], ["Mg", 0.109, 0.2635, 0.5463], ["Mg", 0.1248, 0.0959, 0.8132], ["Mg", 0.8687, 0.2177, 0.7082], ["O", 0.0985, 0.1048, 0.4462], ["O", 0.4512, 0.5218, 0.9366], ["O", 0.4704, 0.7176, 0.4822], ["O", 0.8366, 0.9909, 0.3566], ["Mg", 0.6882, 0.5828, 0.6606], ["Ta", 0.2613, 0.5091, 0.4044], ["O", 0.2141, 0.6615, 0.3328], ["Mg", 0.6341, 0.8074, 0.0988], ["Mg", 0.0492, 0.609, 0.2772], ["Ta", 0.4122, 0.3575, 0.6178]]}, "run_times": ["r²SCAN and HSE06 on the channel's crystal in our DFT code (8 atoms): 26 s on 16 vCPUs (Intel Xeon).", "melt, quench and vibrations of the glass with PET-MAD, 6 runs (115 atoms): 1,229 to 3,295 s each on 4 vCPUs (AMD EPYC, Intel Xeon).", "r²SCAN relaxation of the glass in our DFT code, 6 runs (115 atoms): 214 to 335 s each on 16 vCPUs (AMD EPYC, Intel Xeon).", "levels of the glass in our DFT code, once with HSE06 and twice with dielectric-dependent PBE0, 6 runs (115 atoms): 270 to 458 s each on 16 vCPUs (AMD EPYC, Intel Xeon).", "melt and quench of the insulator on the channel with PET-MAD, 10 runs (242 atoms): 735 to 1,507 s each on 16 vCPUs (AMD EPYC, Intel Xeon).", "r²SCAN relaxation of the stack in our DFT code, 10 runs (242 atoms): 134 to 417 s each on 16 vCPUs (AMD EPYC, Intel Xeon)."]}